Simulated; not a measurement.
{"material": "amorphous SiO₂/largely crystalline HfO₂ with an oxide layer of 50% Nd and 50% Sc, at 3.6×10¹⁴ cations/cm²", "family": "thinner and thicker dipole layers between amorphous silica and largely crystalline hafnia", "design": {"dopant": "Sc", "codopant": "Nd", "share": 50, "cations": 4}, "added_cations_1e14_per_cm2": {"Nd": 1.81, "Sc": 1.81}, "method": "Learned potentials made this structure. NEP89 quenched the two films, and PET-MAD relaxed them, and then, with every mass set to 25 u, melted the middle of the stack at 5000 K, held it at 3200 K for 4.5 ps, cooled it to 1400 K in 9 ps and then to 100 K, and relaxed it. r²SCAN in our DFT code at 500 eV (PAW, Γ point, dipole correction) then relaxed it for up to 12 steps, towards 0.12 eV/Å. Atoms tagged 0 stayed where the potentials put them, and those tagged 2 moved as one body. The undoped stacks' and crystalline oxides' values were calculated beforehand in our DFT code, with the same PAW files. A threshold shift is the vacuum step of a blank, which is the same stack with a layer of HfO₂, less this stack's. The learned potential is poor for open 4f shells, so it melted La in place of Nd, and only the DFT relaxation tells the two apart. There Nd is trivalent, with its 4f electrons held in the core, so their levels are left out of the gap. The blank's layer has as many cations as this one. What HSE06 adds to the blank is taken from a blank with eight. No cell was tested for whether bonds still join the silica to the hafnia.", "check_against_measurements": "At this dose the method failed its check. With La, Al and Y, mean shifts from the blank were 0.165 V off, where predicting no shift gives 0.166, though the three came out in the measured order. From the stack with no layer, which wasn't the check's zero, they were 0.05 V off. The measured values were interpolated or scaled from other doses, and the other elements and quantities are unchecked at this one. No measured shift was compared for Nd. Measured with Sc alone, in other stacks: −0.05 V for a whole film of its oxide, with fixed charge taken out (Adachi et al., ECS Transactions 11(4), 157, 2007).", "limits": "There is no silicon channel, gate metal or fixed charge, and the layer was put at the interface by hand. The potentials have no explicit long-range electrostatics. PET-MAD's energies favour large dipoles more than r²SCAN's do, so it probably exaggerates differences between layers. The slab's free faces can set its gap. The melt's height is fixed by an assumed volume for each oxide, which the added thickness mostly repeats.", "note": "This is one small glass. Its step scatters from glass to glass by 0.6 to 1.2 V, depending on the layer, so only the mean of many is a prediction. A state's shares are as our DFT code divides it among the atoms, and another division would give other shares.", "caution": "Some of these results are doubtful; see the notes after them.", "zero_of_the_shifts": "The blank only adds HfO₂ to HfO₂, which should shift nothing, yet its vacuum step lies 0.21 ± 0.05 V from that of the stack with no layer, for an unknown cause. So the zero of these shifts is unsure by about that much, and those from the blank were mostly more negative than the measured ones.", "threshold_shift_of_all_cells_V": {"mean": -0.239, "standard_error": 0.07, "cells": 127, "mean_from_the_stack_with_no_layer": -0.028}, "r2SCAN": {"vacuum_step_hafnia_less_silica_eV": -0.984, "slab_gap_eV": 4.467, "highest_filled_state_shares": {"Si": 0.0, "O": 0.94, "Hf": 0.05, "Nd": 0.0, "Sc": 0.01}, "lowest_empty_state_shares": {"Si": 0.0, "O": 0.48, "Hf": 0.48, "Nd": 0.01, "Sc": 0.03}, "threshold_shift_V": -0.728, "largest_force_left_eV_per_angstrom": 0.085, "dopants": {"Nd": {"effective_coordination_number": 6.28, "oxygen_bond_angstrom": 2.438, "share_of_its_oxygens_on_Si": 0.42, "share_of_its_oxygens_on_Hf": 0.75}, "Sc": {"effective_coordination_number": 4.7, "oxygen_bond_angstrom": 2.04, "share_of_its_oxygens_on_Si": 0.11, "share_of_its_oxygens_on_Hf": 0.89}}, "Si_O_Si_bridges": 42, "oxygens_on_one_Si": 12, "O_O_bonds": 0}, "structure_from_the_learned_potentials": {"cell_angstrom": [10.5, 10.5, 28.0], "elements": "Si O Si O O O O Si Si Si O Si Si O O O O O Si O O O Si Si O O Si O O Si Si O Si O O O O O Si O O Si O O O O O Si Si O O O O Si Si O O O O O O Si Si O O O O Si O Si O O O Hf Hf O Hf Hf O Hf Hf O O O O O O O O O Hf Hf Hf O O O O O O O Hf Hf Hf Hf O O O O Hf O O O Hf O O Hf O O O O O Hf O O O O O Hf O O O O Hf O Hf Hf Hf Hf O O O O O Hf Nd Sc Nd O O Sc O O O O", "tags": "1111100100001101100111010101011000010011100001010010110000011100101110112221112112112111112221111212111212121111121222121121221211121111121112211111111111", "positions_angstrom": [[6.245, 6.11, 9.65], [1.251, 8.328, 13.402], [3.101, 4.947, 12.503], [3.787, 4.283, 13.794], [7.393, 0.308, 10.02], [4.228, 0.771, 6.011], [3.615, 0.023, 8.366], [0.683, 5.48, 9.657], [8.544, 1.323, 6.127], [1.654, 8.799, 6.631], [7.317, 7.693, 6.108], [6.32, 3.353, 6.163], [9.077, 3.608, 10.814], [7.992, 3.257, 9.676], [10.498, 6.438, 8.552], [7.013, 6.392, 11.044], [9.99, 4.978, 10.621], [3.289, 8.769, 6.462], [4.272, 9.977, 6.98], [5.342, 10.297, 11.586], [9.893, 0.081, 9.715], [3.023, 9.05, 11.582], [1.027, 1.058, 5.842], [6.393, 3.117, 9.198], [3.034, 5.487, 8.028], [5.633, 2.098, 10.188], [7.544, 6.204, 6.751], [1.932, 6.379, 10.207], [8.376, 9.32, 7.991], [6.362, 0.961, 11.095], [5.255, 3.031, 16.625], [3.107, 3.1, 7.137], [0.102, 6.146, 6.972], [7.594, 2.522, 5.578], [7.888, 10.376, 5.711], [6.994, 1.633, 12.415], [9.104, 5.886, 6.444], [1.35, 9.315, 8.173], [0.273, 0.852, 10.8], [9.385, 7.963, 12.207], [1.61, 4.3, 12.46], [2.081, 4.222, 7.672], [1.308, 1.248, 7.448], [0.946, 4.78, 6.665], [2.177, 1.953, 5.064], [9.644, 9.604, 14.263], [8.712, 1.345, 7.771], [3.951, 10.169, 12.374], [7.343, 9.203, 6.711], [6.665, 4.953, 6.17], [10.116, 2.353, 11.112], [1.139, 9.95, 5.584], [3.347, 0.985, 12.973], [3.423, 5.862, 9.656], [8.544, 0.18, 8.895], [5.803, 9.532, 7.103], [6.145, 2.661, 7.641], [0.892, 7.412, 6.323], [7.179, 6.339, 8.33], [8.501, 4.147, 12.246], [1.26, 4.036, 9.079], [10.344, 9.072, 12.936], [2.012, 0.276, 8.559], [4.918, 3.121, 5.326], [3.721, 4.883, 10.984], [10.025, 1.533, 5.482], [1.725, 0.89, 10.044], [2.746, 8.111, 12.887], [5.776, 4.565, 9.426], [3.613, 2.255, 5.837], [4.744, 6.825, 9.576], [9.278, 2.62, 14.132], [2.056, 9.617, 21.087], [9.062, 7.946, 22.217], [0.323, 5.509, 20.609], [3.7, 8.736, 19.207], [9.062, 2.625, 20.026], [9.553, 2.712, 16.158], [9.072, 4.52, 21.114], [3.362, 10.44, 18.125], [5.431, 7.879, 18.488], [7.313, 6.701, 22.345], [5.922, 7.269, 16.484], [7.278, 1.029, 19.741], [5.56, 1.554, 21.792], [6.784, 9.96, 15.724], [5.428, 2.393, 15.12], [3.656, 8.16, 16.763], [8.969, 4.596, 16.66], [3.996, 8.981, 13.73], [3.803, 0.218, 21.624], [7.304, 0.218, 21.636], [5.56, 7.954, 22.211], [5.349, 9.931, 17.717], [3.821, 3.569, 19.618], [0.698, 3.98, 15.268], [5.962, 4.501, 16.753], [3.815, 9.14, 22.927], [9.116, 9.718, 17.369], [9.063, 1.55, 21.807], [0.252, 0.461, 17.842], [10.397, 4.141, 13.407], [4.867, 9.316, 15.702], [3.823, 5.513, 20.607], [3.873, 6.185, 18.604], [2.062, 1.554, 21.789], [7.235, 8.914, 18.746], [2.051, 7.047, 20.41], [8.19, 6.426, 12.727], [3.96, 1.027, 19.788], [1.486, 9.373, 17.995], [3.597, 0.301, 16.07], [2.083, 2.616, 19.998], [5.573, 4.526, 21.104], [9.098, 1.84, 18.029], [0.302, 0.216, 21.634], [5.553, 7.046, 20.405], [3.812, 6.699, 22.348], [3.674, 3.446, 16.618], [0.308, 9.136, 22.936], [9.811, 5.888, 14.029], [7.256, 0.42, 17.663], [7.302, 9.139, 22.936], [5.738, 2.066, 17.855], [2.072, 4.524, 21.106], [0.313, 6.695, 22.354], [7.332, 3.608, 19.617], [7.328, 5.51, 20.607], [0.328, 3.611, 19.538], [7.372, 6.301, 18.596], [2.05, 1.527, 18.235], [5.562, 9.619, 21.075], [7.184, 2.698, 14.095], [0.244, 6.556, 18.622], [7.359, 5.792, 16.043], [8.822, 7.719, 18.495], [5.585, 2.62, 20.005], [2.059, 7.949, 22.216], [0.292, 10.423, 12.108], [8.966, 7.178, 16.508], [0.176, 1.018, 19.832], [9.065, 7.043, 20.409], [9.056, 9.613, 21.09], [2.207, 7.448, 18.324], [3.904, 5.709, 15.879], [8.366, 8.832, 15.407], [2.735, 2.184, 14.861], [3.133, 6.565, 12.975], [7.439, 7.314, 14.308], [0.04, 5.801, 16.145], [1.848, 6.372, 16.562], [7.754, 1.844, 15.918], [7.141, 4.72, 14.335], [0.529, 1.352, 16.106]]}, "structure_after_r2SCAN": {"cell_angstrom": [10.5, 10.5, 28.0], "elements": "Si O Si O O O O Si Si Si O Si Si O O O O O Si O O O Si Si O O Si O O Si Si O Si O O O O O Si O O Si O O O O O Si Si O O O O Si Si O O O O O O Si Si O O O O Si O Si O O O Hf Hf O Hf Hf O Hf Hf O O O O O O O O O Hf Hf Hf O O O O O O O Hf Hf Hf Hf O O O O Hf O O O Hf O O Hf O O O O O Hf O O O O O Hf O O O O Hf O Hf Hf Hf Hf O O O O O Hf Nd Sc Nd O O Sc O O O O", "tags": "1111100100001101100111010101011000010011100001010010110000011100101110112221112112112111112221111212111212121111121222121121221211121111121112211111111111", "positions_angstrom": [[6.216, 6.111, 9.619], [1.264, 8.198, 13.261], [3.098, 4.822, 12.403], [3.765, 4.14, 13.689], [7.338, 0.283, 9.941], [4.228, 0.771, 6.011], [3.615, 0.023, 8.366], [0.677, 5.473, 9.658], [8.544, 1.323, 6.127], [1.654, 8.799, 6.631], [7.317, 7.693, 6.108], [6.32, 3.353, 6.163], [9.053, 3.569, 10.73], [7.982, 3.215, 9.596], [10.498, 6.438, 8.552], [6.983, 6.377, 10.998], [9.959, 4.957, 10.592], [3.289, 8.769, 6.462], [4.272, 9.977, 6.98], [5.224, 10.233, 11.383], [9.883, 0.076, 9.713], [2.946, 8.93, 11.394], [1.027, 1.058, 5.842], [6.37, 3.115, 9.183], [3.034, 5.487, 8.028], [5.584, 2.101, 10.149], [7.544, 6.204, 6.751], [1.932, 6.358, 10.213], [8.376, 9.32, 7.991], [6.272, 0.895, 10.99], [5.208, 2.846, 16.441], [3.107, 3.1, 7.137], [0.102, 6.146, 6.972], [7.594, 2.522, 5.578], [7.888, 10.376, 5.711], [6.927, 1.477, 12.323], [9.104, 5.886, 6.444], [1.35, 9.315, 8.173], [0.283, 0.829, 10.786], [9.403, 7.897, 12.103], [1.612, 4.192, 12.294], [2.081, 4.222, 7.672], [1.308, 1.248, 7.448], [0.946, 4.78, 6.665], [2.177, 1.953, 5.064], [9.722, 9.494, 14.198], [8.712, 1.345, 7.771], [3.844, 10.078, 12.184], [7.343, 9.203, 6.711], [6.665, 4.953, 6.17], [10.122, 2.341, 11.08], [1.139, 9.95, 5.584], [3.214, 0.868, 12.809], [3.418, 5.842, 9.639], [8.544, 0.18, 8.895], [5.803, 9.532, 7.103], [6.145, 2.661, 7.641], [0.892, 7.412, 6.323], [7.179, 6.339, 8.33], [8.428, 4.055, 12.138], [1.252, 4.033, 9.07], [10.372, 8.982, 12.842], [2.012, 0.276, 8.559], [4.918, 3.121, 5.326], [3.73, 4.793, 10.889], [10.025, 1.533, 5.482], [1.73, 0.891, 10.036], [2.739, 7.977, 12.708], [5.771, 4.566, 9.388], [3.613, 2.255, 5.837], [4.72, 6.825, 9.564], [9.227, 2.464, 13.938], [2.075, 9.358, 20.809], [9.081, 7.687, 21.939], [0.342, 5.25, 20.33], [3.695, 8.502, 18.952], [9.084, 2.373, 19.762], [9.562, 2.503, 15.935], [9.09, 4.261, 20.836], [3.354, 10.206, 17.864], [5.43, 7.671, 18.245], [7.332, 6.442, 22.067], [5.885, 7.053, 16.255], [7.29, 0.788, 19.474], [5.579, 1.295, 21.513], [6.779, 9.765, 15.499], [5.38, 2.212, 14.941], [3.63, 7.966, 16.498], [8.987, 4.374, 16.458], [3.988, 8.878, 13.498], [3.822, -0.041, 21.346], [7.323, -0.041, 21.357], [5.578, 7.695, 21.932], [5.34, 9.711, 17.471], [3.841, 3.324, 19.358], [0.714, 3.744, 15.048], [5.934, 4.298, 16.592], [3.834, 8.881, 22.649], [9.107, 9.502, 17.146], [9.082, 1.291, 21.529], [0.263, 0.226, 17.564], [10.396, 3.96, 13.228], [4.866, 9.114, 15.464], [3.842, 5.254, 20.329], [3.888, 5.952, 18.32], [2.081, 1.295, 21.511], [7.23, 8.677, 18.499], [2.07, 6.788, 20.132], [8.228, 6.327, 12.603], [3.956, 0.788, 19.524], [1.473, 9.132, 17.731], [3.589, 0.104, 15.827], [2.107, 2.36, 19.728], [5.592, 4.268, 20.826], [9.13, 1.608, 17.778], [0.321, -0.043, 21.356], [5.572, 6.787, 20.126], [3.831, 6.44, 22.07], [3.638, 3.269, 16.453], [0.327, 8.877, 22.657], [9.83, 5.707, 13.865], [7.239, 0.224, 17.4], [7.321, 8.88, 22.658], [5.713, 1.84, 17.625], [2.091, 4.265, 20.828], [0.332, 6.436, 22.076], [7.353, 3.358, 19.352], [7.347, 5.251, 20.329], [0.349, 3.362, 19.265], [7.413, 6.062, 18.307], [2.051, 1.294, 17.958], [5.58, 9.36, 20.797], [7.14, 2.565, 13.959], [0.259, 6.31, 18.338], [7.361, 5.588, 15.92], [8.836, 7.52, 18.256], [5.603, 2.374, 19.754], [2.078, 7.69, 21.938], [0.304, 10.374, 12.066], [8.987, 6.973, 16.286], [0.197, 0.758, 19.56], [9.084, 6.784, 20.131], [9.075, 9.354, 20.812], [2.209, 7.216, 18.049], [3.946, 5.513, 15.717], [8.381, 8.65, 15.214], [2.696, 2.005, 14.759], [3.159, 6.443, 12.861], [7.436, 7.175, 14.146], [0.053, 5.596, 15.957], [1.876, 6.132, 16.307], [7.732, 1.651, 15.731], [7.1, 4.571, 14.208], [0.552, 1.151, 15.843]]}, "notes_on_the_results": {"known_limit": "Where our DFT code holds a lanthanide's 4f shell in the core, it uses pslibrary's PAW files with an added f projector. That projector was set by agreement with VASP, so a repeat in VASP isn't wholly independent. "}, "run_times": ["melt and quench of 2 cells with the learned potential PET-MAD, 64 runs (154 atoms): 2,997 to 4,966 s each on 4 vCPUs (AMD EPYC, Intel Xeon).", "r²SCAN relaxation in our DFT code, 128 runs (154 atoms): 98 to 805 s each on 16 vCPUs (AMD EPYC, Intel Xeon).", "HSE06 single point in our DFT code, 4 runs (154 atoms): 372 to 585 s each on 16 vCPUs (AMD EPYC)."]}